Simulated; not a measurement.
{"formula": "AgBiF4", "space_group": "P4/mmm", "property": "surface energy and band edges", "of": {"face": "(1 0 1)", "termination": "F, with F at 0.15 Å and AgBi at 0.89 Å beneath it as cut"}, "method": {"name": "r²SCAN on a slab, with HSE06 for the band edges that are marked so", "program": "dft", "known_error": "In our tests on ten faces, ionisation energies were on average 0.4 eV off in HSE06 and 0.8 in r²SCAN, and up to 1.1 and 1.7 too low (MgO), and seven faces' affinities 0.3 and 0.4 eV off on average, and up to 0.9 and 1.2; the surface energy is untested."}, "notes": ["The band edges are the crystal's own, and leave out the face's states in the gap.", "The cut breaks 7.2 Ag–F (2.54 Å) and 7.2 Bi–F (2.38 Å) bonds per nm², for the two new faces together.", "The slab is bare and stoichiometric. A learned potential (PET-OMat) chose its cut and starting positions, from which r²SCAN relaxed it, with its middle held. A reconstruction may have been missed.", "The remaining notes are on the crystal's structure and ground state.", "r²SCAN puts Cu's and Ag's filled d levels too high, so such a compound's gap is typically 1 to 2 eV too narrow, and can close.", "With spin–orbit coupling a gap in r²SCAN is usually too narrow, so it needn't be nearer the real one than the gap without."], "values": {"surface_energy_J_per_m2": 0.34, "ionisation_energy_eV": 6.53, "electron_affinity_eV": 4.12, "ionisation_energy_hse06_eV": 7.59, "electron_affinity_hse06_eV": 3.78, "gap_at_face_eV": 2.24, "filled_surface_states_above_valence_top_eV": 0.17, "tensile_surface_stress_averaged_over_directions_N_per_m": 0.8, "outer_atoms_move_out_from_slab_middle_A": {"F": -0.23}}, "structure": {"cell": {"a": 3.957, "c": 5.816}, "sites": [["Ag", "1a", 0, 0, 0], ["Bi", "1d", 0.5, 0.5, 0.5], ["F", "4i", 0, 0.5, 0.2734]], "relaxed_in": "r²SCAN", "starting_structure": "a calculated one, made by putting other elements into a structure from the Materials Project or the Crystallography Open Database and relaxing it with the learned potential PET-OMat", "slab": {"atoms": 42, "thickness_A": 22.9, "surface_cell": {"a": 3.96, "b": 7.03, "gamma": 90.0}}}, "ground_state": {"method": "r²SCAN", "program": "dft", "energy_above_hull_meV_per_atom": 19, "magnetic_order": "none"}, "notes_on_the_results": {"notes": ["The values leave out spin–orbit coupling, which takes the crystal's gap from 2.41 to 1.92 eV, and can move both band edges."]}, "run_times": {"this_property": ["The learned potential PET-OMat, first guess at the structure, which DFT may not use (6 atoms): 9 s on 4 vCPUs (AMD EPYC).", "The learned potential PET-OMat, screening and relaxations of candidate slabs, 3 runs (at most 128 atoms): from 45 s (1 face) to 8.5 min (13 faces) on 16 vCPUs (AMD EPYC), summing to 10 min.", "r²SCAN relaxation in a fixed cell, 8 runs (cell with vacuum): from 11 s (48 atoms, 9 k-points, 2 steps) to 53 s (72 atoms, 10 k-points, 6 steps) on 16 vCPUs (AMD EPYC), summing to 3.7 min.", "r²SCAN single point, 10 runs: from 4 s (12 atoms, 80 k-points) to 76 s (48 atoms, 8 k-points, cell with vacuum) on 4 vCPUs, summing to 5.1 min.", "r²SCAN single point, 5 runs (cell with vacuum): from 17 s (42 atoms, 18 k-points) to 40 s (72 atoms, 12 k-points) on 16 vCPUs (AMD EPYC), summing to 2.1 min.", "r²SCAN single point with band energies, 4 runs (cell with vacuum): from 27 s (42 atoms, 18 k-points, bands at 26 k-points) to 86 s (72 atoms, 12 k-points, bands at 21 k-points) on 16 vCPUs (AMD EPYC), summing to 3.2 min.", "r²SCAN single point with band energies, 2 runs (6 atoms, bands at 1 k-point): 5 s (72 k-points) and 6 s (108 k-points) on 4 vCPUs.", "HSE06 single point with band energies (6 atoms, 108 k-points, bands at 2 k-points): 11 s on 16 vCPUs (AMD EPYC).", "HSE06 single point, 4 runs (cell with vacuum): from 31 s (36 atoms, 9 k-points) to 1.7 min (48 atoms, 8 k-points) on 16 vCPUs (AMD EPYC), summing to 4.4 min.", "Together these used 6.8 vCPU-hours.", "These runs were for 4 cuts of its faces together."]}}